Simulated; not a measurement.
{"fragment": "RuF5", "formula": "RuF5", "face": "RuAl(110)", "about": "Part of a network of reactions for the thermal atomic layer deposition of RuAl on itself. The slab was cut from the crystal at rev-vdW-DF2's lattice (a = 2.993 Å), and is 6.3 Å thick, with its lowest 50% of atoms held and Al and Ru outermost. In rev-vdW-DF2 its surface energy is 42% above that of the lowest face that was tried, (100), at chemical potentials midway between those of the film's equilibria with its two neighbouring solids. In rev-vdW-DF2's tests of this slab with Cl, CO and an adatom, a finer k-mesh than the energies' moved an energy of adsorption by up to 0.007 eV (0.4%), a wider cell (where the site was the same) by 0.01 eV (0.6%), and more held layers by 0.05 eV (2.7%), where the percentages are of those energies' mean size. The clean slab has no moment in rev-vdW-DF2, but r²SCAN+rVV10 has a magnetic state that is 1 meV an atom lower, which isn't used.", "method": "Plane-wave PAW DFT. rev-vdW-DF2 made the structures and vibrations, from starts that learned potentials proposed, and r²SCAN+rVV10, optB88-vdW and RPBE are single points on those structures. optB88-vdW is close kin to rev-vdW-DF2, so their agreement shows little, and RPBE has no dispersion, so it binds large fragments too weakly. A star marks what is adsorbed. Each fragment is alone in its cell on a clean face, where a film that grows is crowded and rough. Energies are electronic, with no zero-point energy unless they say so. The slab is Al32Ru32, with its lowest 32 atoms held, in a cell of 1.01 nm² by 22.5 Å, with a dipole correction. Its k-mesh is 2×2 shifted for structures and 3×3 for energies, which are extrapolated from a Gaussian smearing of 0.2 eV. Each energy had a search for lower electronic states. rev-vdW-DF2's also tested for a magnet, and the other methods have spin only where it found one. Free molecules and solids were relaxed in rev-vdW-DF2 too, in cells and meshes of their own, and each method has one cutoff for them and the slab. Atoms count as bonded within 1.22 times the sum of their covalent radii plus 0.1 Å, and hollows of different stacking aren't told apart. Wavenumbers are with the slab held still, so by the reduced mass the stretch of a bond to one of its atoms is too low, by up to about half where that atom is much the lighter.", "search": "The learned potential PET-MAD relaxed 112 starts, which were made by bringing the free molecule down onto the face, and as that could put its centre on the slab, 72 more that were docked. It then tried 96 changes to the lowest. Another learned potential relaxed 144 more starts. DFT relaxed 2 of the proposed structures.", "known_errors": ["Against 9 binding energies of H, O and small molecules on Ru, Rh and Ir, derived from measurements, the mean absolute error was 0.33 eV (29% of the mean size) in rev-vdW-DF2, 0.49 (43%) in r²SCAN+rVV10, 0.33 (29%) in optB88-vdW and 0.29 (25%) in RPBE. In rev-vdW-DF2, all of them were too strong. RPBE's error is mostly that of NH₃ and two alkanes, which it binds too weakly or not at all. In rev-vdW-DF2, 7 differences between them of over 0.2 eV (0.61 on average) were 25% off, and 100% had the right sign. So rev-vdW-DF2 missed our pass mark (0.2 eV and 25%, with differences under 50% off and 85% right in sign). Trends between faces are barely tested. No measured case had a halogen, a precursor or a large ligand, or was on Mo or a compound.", "In all 26 whole reactions that were checked against tabulated enthalpies (of metal halides, carbonyls and RuO₄), all four methods put the way from the gaseous precursor to the film too far uphill, by a mean 1.6 to 1.9 eV a molecule (47% to 57% of the mean size). Their spread doesn't show this error, and how it's shared among the steps is unknown.", "A random 75 early fragments were searched again, about three times as hard and from another seed. In rev-vdW-DF2 that found a state over 0.1 eV lower (3% of a mean formation energy) in 6 of them, by at most 0.8 eV. The larger ones among them had had about 50 to 65 starts on PET-MAD, where later ones have 112."], "first_starts_that_became_something_else_on_PET-MAD": {"RuF4* + F*": 51, "RuF3* + 2 F*": 6, "RuF2* + 3 F*": 3, "RuF* + 4 F*": 1}, "adsorption_energy_eV": {"reaction": "RuF5(g) → RuF5*", "unpaired_electrons_in_the_gas": 3, "rev-vdW-DF2": -5.42, "r²SCAN+rVV10": -5.55, "optB88-vdW": -5.67, "RPBE": -3.82, "range": "1.85 eV, 36% of their mean size (0.25 eV without RPBE)", "signs": "agree"}, "formation_energy_eV": {"reaction": "Ru(solid) + 5 HF(g) → RuF5* + 2.5 H2(g)", "rev-vdW-DF2": -1.03, "r²SCAN+rVV10": -1.5, "optB88-vdW": -1.66, "RPBE": 0.34, "range": "2.00 eV, 177% of their mean size (0.63 eV without RPBE)", "signs": "differ, but only by RPBE's"}, "desorption": {"about": "Whole, by detailed balance with an ideal gas, assuming that every collision sticks with no barrier, on 15 sites a nm². It may react sooner. The adsorbate's atoms vibrate harmonically on a rigid slab, with imaginary modes and those under 50 cm⁻¹ raised to that, which understates the entropy of what is loosely bound.", "°C": [200, 300, 400], "rev-vdW-DF2_zero_point_change_on_adsorbing_eV": -0.0, "free_energy_of_adsorption_at_10_Pa_eV": {"rev-vdW-DF2": [-4.02, -3.74, -3.46], "r²SCAN+rVV10": [-4.15, -3.86, -3.58], "optB88-vdW": [-4.26, -3.98, -3.7], "RPBE": [-2.41, -2.13, -1.85]}, "log10_rate_constant_per_s": {"rev-vdW-DF2": [-39.0, -29.1, -22.2], "r²SCAN+rVV10": [-40.4, -30.3, -23.2], "optB88-vdW": [-41.7, -31.3, -24.0], "RPBE": [-22.0, -15.0, -10.2], "range": [19.7, 16.3, 13.8], "range_without_RPBE": [2.7, 2.2, 1.8]}}, "in_rev-vdW-DF2": {"bonded": "Ru to 2 Al and 1 Ru; F to 1 Al (×4)", "bonds_to_the_slab_Å": {"Ru1–Ru(s)": [2.29], "Ru1–Al(s)": [3.08, 3.08], "F2–Al(s)": [1.82], "F3–Al(s)": [1.82], "F5–Al(s)": [1.85], "F6–Al(s)": [1.85]}, "own_bonds_Å": {"Ru1–F2": 2.14, "Ru1–F3": 2.14, "Ru1–F4": 1.91, "Ru1–F5": 2.07, "Ru1–F6": 2.07}, "bader_charge_e": -2.33, "bader_charges_e": {"Ru1": 1.36, "F2": -0.8, "F3": -0.8, "F4": -0.54, "F5": -0.78, "F6": -0.78}, "work_function_eV": {"clean": 4.91, "with_it": 6.14}, "d_band_centre_of_the_bonded_atoms_when_clean_eV": -0.83, "largest_move_of_a_slab_atom_Å": 0.3, "wavenumbers_cm-1": "64 76 85 113 126 148 167 204 204 323 326 342 344 395 405 412 413 574", "poses_and_their_eV_above_it_on_the_structures_mesh": [["Ru to 2 Al and 1 Ru; F to 1 Al (×4)", 0.0], ["Ru to 2 Al and 2 Ru; F to 1 Al (×2); F to 1 Ru (×2)", 0.22]], "structure_Å": "Ru1 0.00 0.00 1.96; F2 -2.13 -0.23 1.96; F3 0.49 -2.08 1.96; F4 -0.24 -0.34 3.83; F5 -0.51 2.01 2.00; F6 2.06 0.19 2.00; Al(s) -0.96 2.37 0.24; Al(s) 2.55 -0.12 0.24; Ru(s) -0.18 -0.26 -0.30; Al(s) -2.81 -0.14 0.28; Al(s) 0.81 -2.70 0.28"}, "run_times": ["a search for a fragment's poses with the learned potential PET-MAD (70 atoms): 698 s on 16 vCPUs (AMD EPYC).", "relaxations with a learned potential, and not DFT (70 atoms): 24 s on one shared H100.", "rev-vdW-DF2 relaxation of a slab, 3 runs (64 to 70 atoms): 22 to 175 s each on 16 vCPUs (AMD EPYC, Intel Xeon).", "rev-vdW-DF2 single point on a slab, with a search for lower electronic states, 3 runs (64 to 70 atoms): 40 to 692 s each on 16 vCPUs (Intel Xeon).", "r²SCAN+rVV10 single point on a slab, with a search for lower electronic states, 2 runs (64 to 70 atoms): 60 to 107 s each on 16 vCPUs (AMD EPYC).", "optB88-vdW single point on a slab, with a search for lower electronic states, 2 runs (64 to 70 atoms): 38 to 61 s each on 16 vCPUs (AMD EPYC, Intel Xeon).", "RPBE single point on a slab, with a search for lower electronic states, 2 runs (64 to 70 atoms): 22 to 153 s each on 16 vCPUs (Intel Xeon).", "rev-vdW-DF2 force constants of an adsorbate by finite differences in the DFT code (70 atoms): 583 s on 16 vCPUs (Intel Xeon)."]}